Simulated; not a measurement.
{"formula": "Zr5Pt3", "space_group": "P6_3/mcm", "property": "optical response and colour of a metal", "method": {"name": "r²SCAN", "program": "dft", "known_error": "In our tests on 21 metals, its reflectance near 633 nm missed the measured one by 4 percentage points in the median, but by 19 to 28 in copper, TiN and AuAl₂, and in an earlier test by 38 in VN."}, "notes": ["The spectrum is that of independent particles, without local fields or spin–orbit coupling. The free electrons' damping isn't calculated, but taken as 0.1 eV. The transitions between bands are smeared by 0.1 eV, and their lifetimes, which would smooth peaks and dips, are left out.", "A reflectance is a flat surface's at normal incidence, and the colour is that of its mirror reflection in daylight. They and ε are means over polarisations. The film is free-standing and has that mean ε, and the sunlight is AM1.5G. The sphere is far smaller than the wavelength, and a value for a range is a mean over photon energy.", "The lowest plasmon is taken as the first energy at which ε₁ rises through zero with an ε₂ under 2, or under 5 if that zero is sharp. The strongest peak of energy loss can lie far higher. Over 8 eV ε₁ often grazes zero, so the plasmon can be many eV wide, and another zero could have counted. Its energy hasn't been tested against measurement."], "structure": {"cell": {"a": 8.274, "c": 5.371}, "sites": [["Zr", "4d", "1/3", "2/3", 0], ["Zr", "6g", 0.2468, 0, 0.25], ["Pt", "6g", 0.6039, 0, 0.25]], "relaxed_in": "r²SCAN", "starting_structure": "a calculated one from the Materials Project"}, "values": {"unscreened_plasma_energy_of_free_electrons_eV": 2.64, "least_unscreened_plasma_energy_over_polarisations_eV": 1.78, "polarisation_of_plasmon_and_onset": "along c", "lowest_plasmon_eV": 13.36, "interband_onset_eV": null, "reflectance_percent": {"450 nm": 47, "550 nm": 55, "633 nm": 52, "650 nm": 52}, "permittivity_at_633_nm": {"ε1": 4.9, "ε2": 22}, "interband_ε2": {"0.5 eV": 62, "0.75 eV": 37, "1 eV": 33, "1.25 eV": 30, "1.5 eV": 24, "2 eV": 22, "3 eV": 12, "5 eV": 9.5}, "colour_CIELAB": {"L*": 78, "a*": -4, "b*": 6, "C*": 7}, "sunlight_absorbed_by_an_opaque_piece_percent": 44, "daylight_through_a_10_nm_film_percent": 21, "width_of_hyperbolic_range_eV": 0.0, "absorption_of_a_small_sphere_in_water_um2_per_um3": {"400 to 700 nm": 15, "700 to 1350 nm": 5.0}, "mean_interband_ε2_from_800_to_2500_nm": 35}, "ground_state": {"method": "r²SCAN", "program": "dft", "energy_above_hull_meV_per_atom": 16, "magnetic_order": "none"}, "notes_on_the_results": {"notes": ["The DFT code found the electrons' ground state again for the spectrum, with its own PAW datasets, at the structure that an earlier build had relaxed. The spectrum's ε₁ includes, at each photon energy, the part from the empty bands above those that are summed, and from the atoms' cores where their datasets allow that.", "The free electrons' plasma energy is 2.64 eV (1.8 across c and 3.8 along c). The plasmon is given for light polarised along c, where the crystal conducts best. That polarisation's ε₁ first rises through zero at 1.55 eV, but with an ε₂ of 26 that is too damped to count as a plasmon. The lowest zero that is sharp, or has little loss, is the plasmon at 13.36 eV.", "Up to 8 eV, the mean ε₂ of the transitions between bands has a local peak of 16 at 4.1 eV. For light polarised along c, the ε₂ of the transitions between bands is already over 1 at 0.3 eV, the lowest energy that is looked at, so no onset is given. A clear window, in which it stays under 1 just above the plasmon, is looked for only where the plasmon lies under 5 eV.", "At 633 nm, depending on the polarisation, it reflects 53% across c and 50% along c, a contrast of 2 points by the unrounded values.", "Between 0.5 and 5 eV, a small sphere of it in water absorbs with its most prominent peak at 3.16 eV, where its cross-section for each volume is 23 μm² per μm³ and ε is 0.10 + 14i for the polarisation that absorbs most. By 5 eV that cross-section has risen further, to 56. The sphere's plasmon needs ε₁ near −3.5 and a small ε₂.", "From 0.3 eV, the lowest energy that is looked at, to 1.54 eV, ε₁ is negative for one polarisation and positive for another, and that is the widest of several such stretches. But to count as hyperbolic it has to be larger in size than ε₂ in both, and no such range is 0.05 eV wide. Within that stretch it comes nearest at 0.84 eV, where ε is 10 + 39i across c and −18 + 29i along c."]}, "run_times": {"this_property": ["r²SCAN single point with independent-particle optics (16 atoms, 216 k-points, 174 empty bands, k·p interpolation between the k-points): 3.2 min on 16 vCPUs (Intel Xeon)."]}}